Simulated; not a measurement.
{"formula": "Rb4MgCdPb2", "space_group": "C2/m", "property": "electric field gradients and quadrupole couplings", "method": {"name": "r²SCAN", "program": "dft", "known_error": "In our tests on 74 crystals, 83 quadrupole couplings of various elements lay typically 10% from the measured ones, and within 25% four times in five, though small ones can be far off."}, "notes": ["The gradients are for atoms at rest. Vzz is the tensor's principal value of largest size. A coupling is the size of eQVzz/h, for the isotope's tabulated quadrupole moment Q (Stone, IAEA, INDC(NDS)-0833, 2021).", "Spin–orbit coupling is left out, which can move the gradients at and beside Pb. In our tests it moved some heavy elements' by next to nothing, and Bi's in Bi₂Se₃ by over half.", "We haven't compared a gradient at Pb with measurement, so the known error doesn't cover it.", "The remaining notes are on the crystal's structure and ground state.", "Without spin–orbit coupling, the gap in r²SCAN of a compound of Pb, Bi or Po can be far wider than the real one, as it is in PbTe and Bi₂Te₃."], "values": {"sites": {"Rb": {"Vzz_1e21_V_per_m2": -2.35, "asymmetry": 0.4, "isotope": "87Rb", "quadrupole_coupling_size_MHz": 7.59, "highest_NQR_line_MHz": 3.9}, "Mg": {"Vzz_1e21_V_per_m2": -3.73, "asymmetry": 0.17, "Vzz_axis": "towards a neighbouring Pb", "isotope": "25Mg", "quadrupole_coupling_size_MHz": 18.0, "highest_NQR_line_MHz": 5.36}, "Cd": {"Vzz_1e21_V_per_m2": -22.0, "asymmetry": 0.19}, "Pb": {"Vzz_1e21_V_per_m2": 15.7, "asymmetry": 0.04}}}, "structure": {"cell": {"a": 8.952, "b": 11.587, "c": 6.71, "beta": 89.97}, "sites": [["Rb", "8j", 0.1413, 0.3292, 0.2537], ["Mg", "2a", 0, 0, 0], ["Cd", "2c", 0, 0, 0.5], ["Pb", "4i", 0.2567, 0, 0.2473]], "relaxed_in": "r²SCAN", "starting_structure": "a calculated one from the Open Quantum Materials Database"}, "ground_state": {"method": "r²SCAN", "program": "dft", "energy_above_hull_meV_per_atom": 0, "magnetic_order": "none"}, "run_times": {"this_property": ["r²SCAN single point with electric field gradients (8 atoms, 144 k-points): 24 s on 4 vCPUs (Intel Xeon)."]}}